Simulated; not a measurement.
{"formula": "YAlTeO6", "space_group": "P-31c", "property": "point defect", "of": {"defect": "Sb on Te's site"}, "method": {"name": "r²SCAN supercell at one k-point, searched from several starting structures in PBEsol, corrected for its size, and set against HSE06's band edges", "program": "VASP 6.6.1, with our DFT code for the band edges and the permittivity, and pydefect 0.10.1 for the correction", "known_error": "Twenty-four acceptors' levels were 0.26 eV from measured ones on average, and mostly too deep, and localised holes were up to 0.8 eV too deep; formation energies were 0.5 eV off for Schottky and Frenkel pairs, nearly all in halides, and a like calculation of neutral oxygen vacancies was 0.8 eV off."}, "notes": ["Charges from +1 to −1 were calculated, in a supercell of 72 atoms whose images lie 9.8 Å apart. There, at one mean-value k-point, away from Γ, VASP relaxed nine defect structures with PBEsol, and then, with r²SCAN, the best at each charge that the defect held. A relaxation stops, often at its first step in the second functional, once it is predicted to gain under 4 meV more in the first or 8 meV in the second, and that gain is counted. One that runs out of steps may have up to 50 meV left. The size correction (after Kumagai and Oba) uses a static permittivity of 11.0 to 12.0 by axis.", "No charge more negative than −1 was calculated, so any level at which this Sb takes electrons into its own s shell is missing. Only the nearest neighbours are listed, so longer bonds may be left out. HSE06 often makes so wide a gap too narrow, by a few tenths of an eV or, in the widest, by over 2 eV, so levels may lie further from one edge or both than is given, and one just inside the true gap may be missed. The edges' error also passes into the formation energies of charged states, and of those with a shallow or localised carrier.", "The remaining notes are on the crystal's structure and ground state.", "The gap in r²SCAN is typically 20 to 30% too narrow, by our tests."], "caution": "Some of these results are doubtful; see the notes after them.", "values": {"host_band_gap_eV": 5.64, "stable_charges": [0, -1], "further_charges_may_be_stable": true, "transition_levels": [{"charges": "0/-1", "above_valence_band_eV": 1.57, "below_conduction_band_eV": 4.07, "kind": "hole localised at the defect"}], "formation_energy_with_fermi_level_at_valence_band_top_eV": {"+1": 2.63, "0": 1.73, "-1": 3.3}, "formation_energy_with_fermi_level_in_mid_gap_eV": 0.48, "growth_for_these_energies": {"favours_the_defect": "most", "chemical_potentials_from_elements_at_0_K_eV": {"Sb": -2.86, "Te": -1.63}, "in_equilibrium_with": ["O₂ gas at 1000 K and 1 bar", "solid Al₂O₃ from the Materials Project", "solid YSbO₄ from the Materials Project"]}, "unpaired_electrons": {"0": 1, "-1": 0}, "capture_of_a_carrier": {"charge_before": 0, "captures": "electron", "zero_phonon_line_eV": 4.07, "relaxation_energy_eV": 1.31, "mean_phonon_energy_meV": 57, "huang_rhys_factor": 23.1, "classical_barrier_to_nonradiative_capture_eV": 1.45, "emission_peak_if_radiative_eV": 2.76, "emission_width_at_300_K_eV": 0.72}}, "structure": {"cell": {"a": 5.017, "c": 9.79}, "sites": [["Y", "2b", 0, 0, 0], ["Al", "2c", "1/3", "2/3", 0.25], ["Te", "2d", "2/3", "1/3", 0.25], ["O", "12i", 0.002, 0.3666, 0.1421]], "relaxed_in": "r²SCAN", "starting_structure": "a calculated one from the Alexandria database"}, "ground_state": {"method": "r²SCAN", "program": "our DFT code", "energy_above_hull_meV_per_atom": 0, "magnetic_order": "none"}, "notes_on_the_results": {"notes": ["Aligned by the mean electrostatic potential, HSE06's valence-band top lies 0.85 eV below r²SCAN's, and its conduction-band bottom 0.34 eV above r²SCAN's, whose gap is 4.44 eV with the supercell's settings. These values leave out spin–orbit coupling, which hardly changes the ground state's gap. Unless it is said below, a deep level stays put while those edges move, so its depth changes by that edge's shift.", "At the level (0/−1) the hole is localised on a single O (one with 1 Al, 1 Sb and 1 Y neighbours). Its energy is taken from the orbital that it empties, in the distorted cell with that orbital filled, since r²SCAN would spread it out, and moves with the valence-band top from r²SCAN to HSE06. It isn't known whether the defect can turn positive, since no starting structure put a second hole into the first one's distortion.", "At a charge of −1, it has 6 O at 1.97 Å, where Te had 6 O at 1.92 Å. At a charge of 0 the defect has the localised hole. 78% of its orbital is on one O. The O's bond to Al, of 1.87 Å, lengthens by 0.08 Å, its bond to Sb, of 1.97 Å, lengthens by 0.12 Å, and its bond to Y, of 2.24 Å, lengthens by 0.19 Å.", "At a charge of 0 the defect can capture an electron from the conduction-band bottom, which frees 4.07 eV. The atoms then move, by 2.9 amu^½ Å in mass-weighted distance, and give 1.31 eV to phonons, so the emission peaks at 2.76 eV. Of that relaxation, 0.42 eV is the correction for the cell's size, mostly for the ions' polarisation beyond it. The motion and its forces are only those within the cell. By the forces that set off that motion, the phonons' mean energy is 57 meV, and so the Huang–Rhys factor is 23. That makes the band 0.64 eV wide at half its height in the cold, and 0.72 eV at 300 K. The two states' parabolas cross 1.5 eV up, which is the classical barrier to capture without light. Any error in HSE06's gap passes into these energies. Stiff modes rule the phonons' mean energy, so the Huang–Rhys factor is a lower bound. The electron is taken from its band's edge, though by this method it first traps itself in this crystal, by 1.05 eV, which would lower the zero-phonon line by as much. In our tests in GaN, this method's emission peaks were 0.15 to 0.9 eV too low.", "By this method a hole also traps itself in the perfect crystal, by 0.84 eV, so no more than the rest of its depth binds it to the defect.", "O₂ is taken as no richer than at 1000 K and 1 bar, and all else is at 0 K. With the Fermi level less than 2.34 eV below the conduction-band bottom its energy is below zero, so it would form until it had pushed the Fermi level back."]}, "run_times": {"this_property": ["Our DFT code, r²SCAN single point (18 atoms, 48 k-points): 6 s on 4 vCPUs (Intel Xeon 6975P-C).", "Our DFT code, HSE06 single point with band energies (18 atoms, 32 k-points, bands at 1 k-point): 27 s on 16 vCPUs (AMD EPYC).", "Our DFT code, r²SCAN single point with band energies (18 atoms, 108 k-points, bands at 4 k-points): 12 s on 4 vCPUs (Intel Xeon 6975P-C).", "Our DFT code, r²SCAN DFPT Γ-point phonons, permittivity and Born charges with their ground state (18 atoms, 48 k-points, further k-points of its own for the field's response): 51 s on 4 vCPUs (AMD EPYC 9R45).", "pydefect, finite-size charge corrections, 13 runs: 2 to 3 s each on 4 vCPUs, summing to 30 s.", "Its runs, timed or not, include those on the perfect crystal, and any on an element, but not those behind its hull of competing phases."]}}